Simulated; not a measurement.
{"formula": "Ba2PmMoO6", "space_group": "C2/m", "property": "relaxed structure and formation energy", "method": {"name": "r²SCAN+U (U = 2.7 eV on Mo)", "program": "our DFT code", "known_error": "On oxides and halides with a U in our tests, it missed measured formation enthalpies by 0.03 eV per atom and volumes by 1% on average. Its competing phases and elements may have used any of our builds. Put on one zero, their energies agreed within 0.13 meV per atom in nine of ten, but about one magnetic run in fifty ended in another state."}, "notes": ["A learned potential took the relaxation's first steps, and DFT finished it. No distortion of lower symmetry was looked for, except any that an order of spins or orbitals brings, so the crystal may be unstable against one.", "The hull is built from a list of measured and predicted phases of these elements, in the same method. Most of those were relaxed by a learned potential and then loosely by DFT, which in a few left the potential's cell as it was.", "The energies of the metals with a U, and of O₂, F₂ and Cl₂, each have a shift that is fitted to measured formation enthalpies.", "The density takes Pm's mass number as 145.", "A label such as O1 counts that element's sites, in the structure's order.", "The formation energy is relative to bcc Ba, double hcp Pm, Mo's fitted energy and O₂'s fitted energy.", "Pm is calculated as trivalent, with its 4f electrons held in the core, so their moment and levels are left out. Its PAW file is pslibrary's, regenerated with an added f projector that was set by agreement with VASP.", "Holding 4f in the core leaves false steps in formation energy from one lanthanide to the next. In our tests against measurement, and relative to La₂O₃, the sesquioxides in plain r²SCAN are bound too weakly by 0.4 eV for each Pr, 0.25 for Nd and 0.1 for Sm, and too strongly by up to 0.1 for Tb to Er and 0.2 for Tm. Gd's and Lu's, with 4f in the valence, are 0.15 and 0.2 too weak on that scale. The steps are smaller in alloys. The energy above the hull mostly cancels these steps. A frozen 4f shell overstates the lanthanides' contraction. In our r²SCAN tests against measured cells, insulators' volumes were typically 2% too large with Pr or Nd and 1 to 2% too small with Dy to Tm, against 0.5% too large with Y, La or Lu.", "Promethium has no stable isotope, so this crystal is radioactive.", "Its gap is called direct or indirect in the zone of the magnetic cell, which is twice as large as the crystal's primitive cell and folds its bands.", "The gap in r²SCAN+U may be too narrow, but a U on Mo or W can also open a gap in a crystal that is really a metal.", "r²SCAN+U can choose the wrong magnetic order, or give one to a crystal that really has none.", "A U can give moments to a compound with one d electron that really has none, as it does the metal SrVO₃, and VO₂, whose ions really pair."], "caution": "Some of these results are doubtful; see the notes after them.", "structure": {"cell": {"a": 8.384, "b": 8.661, "c": 5.978, "beta": 134.43}, "sites": [["Ba", "4g", 0, 0.2521, 0], ["Pm", "2c", 0, 0, 0.5], ["Mo", "2d", 0, 0.5, 0.5], ["O", "4h", 0, 0.2666, 0.5], ["O", "4i", 0.235, 0, 0.419], ["O", "4i", 0.3084, 0, 0.0346]], "relaxed_in": "r²SCAN+U (U = 2.7 eV on Mo)", "before_relaxation": {"source": "a calculated one, made by putting other elements into a structure from the Materials Project or the Crystallography Open Database and relaxing it with the learned potential PET-OMat", "space_group": "C2/m", "cell": {"a": 8.497, "b": 8.713, "c": 6.043, "beta": 134.66}, "sites": [["Ba", "4g", 0, 0.2518, 0], ["Pm", "2c", 0, 0, 0.5], ["Mo", "2d", 0, 0.5, 0.5], ["O", "4h", 0, 0.2661, 0.5], ["O", "4i", 0.239, 0, 0.4299], ["O", "4i", 0.304, 0, 0.0333]]}}, "values": {"formation_energy_eV_per_atom": -3.01, "energy_above_hull_meV_per_atom": 0, "band_gap_eV": 0.96, "gap_is_direct": false, "least_direct_gap_eV": 1.01, "density_g_per_cm3": 6.55, "volume_Å3_per_atom": 15.5, "magnetic_order_without_4f_moments": "antiferromagnetic", "kind_of_order_is_decided_in_this_method": true, "net_moment_without_4f_moments_μB_per_formula_unit": 0.0, "dimensions_of_bonding": 3, "is_polar": false, "nearest_neighbours_Å": {"Mo–O": 1.91, "Pm–O": 2.31, "Ba–O": 2.77}, "neighbours": {"Ba": "12 O at 2.77 to 3.29 Å [distorted BaO₁₂ cuboctahedron]", "Pm": "6 O (4 at 2.31 and 2 at 2.33 Å) [PmO₆ octahedron]", "Mo": "6 O (2 at 1.91 and 4 at 2.02 Å) [MoO₆ octahedron]", "O1": "1 Mo at 2.02 Å, 1 Pm at 2.31 Å and 4 Ba (2 at 2.99 and 2 at 3.00 Å)", "O2": "1 Mo at 1.91 Å, 1 Pm at 2.33 Å and 4 Ba (2 at 2.83 and 2 at 3.29 Å)", "O3": "1 Mo at 2.02 Å, 1 Pm at 2.31 Å and 4 Ba (2 at 2.77 and 2 at 3.28 Å)"}, "shortest_distances_of_other_pairs_Å": {"Ba–Mo": 3.68, "Ba–Pm": 3.68}, "lowest_mixture_of_other_formulas": [{"formula": "Ba2MoO5", "space_group": "Pna2_1", "share_of_atoms": 0.4, "formation_energy_eV_per_atom": -2.771, "structure_is_by_analogy": true}, {"formula": "Ba3Mo2O7", "space_group": "I4/mmm", "share_of_atoms": 0.3, "formation_energy_eV_per_atom": -2.705, "structure_is_by_analogy": true}, {"formula": "BaPm2O4", "space_group": "Pnma", "share_of_atoms": 0.175, "formation_energy_eV_per_atom": -3.522, "structure_is_by_analogy": true}, {"formula": "Pm2O3", "space_group": "Ia-3", "share_of_atoms": 0.125, "formation_energy_eV_per_atom": -3.763, "structure_is_from": "the Materials Project"}], "energy_above_that_mixture_meV_per_atom": -4}, "notes_on_the_results": {"notes": ["Through its 12 O, Ba shares faces with 6 Ba, 4 Pm and 4 Mo, and corners with 12 Ba. Through its 6 O, Pm shares faces with 8 Ba, and corners with 6 Mo. Through its 6 O, Mo shares faces with 8 Ba, and corners with 6 Pm.", "Another structure of this formula, one built by analogy with a form of Ba₂SmMoO₆, in space group P-1, is level with the crystal, and has nearly the same volume.", "Occupations of the d shells' natural orbitals, out of 1 for each spin, with U = 2.7 eV on Mo: Mo, majority 0.97, 0.41, 0.38, 0.33 × 2 and minority 0.39, 0.38, 0.29, 0.28, 0.23.", "The electrons with a U may settle in several states, and this is the lowest that a search found in this cell."]}, "run_times": {"relaxation_and_ground_state": ["Our DFT code, r²SCAN+U single point, 14 runs: from 11 s (10 atoms, 75 k-points, light settings) to 56 s (20 atoms, 36 k-points, spin-polarised, light settings) on 4 vCPUs (Intel Xeon), summing to 6.3 min.", "Our DFT code, r²SCAN+U single point, 4 runs (spin-polarised): from 14 s (20 atoms, 40 k-points, light settings) to 43 s (20 atoms, 144 k-points) on 16 vCPUs (Intel Xeon), summing to 1.7 min.", "Our DFT code, r²SCAN+U search for the lowest filling of the orbitals, 2 runs (spin-polarised, light settings): 29 s (20 atoms, 8 k-points) and 2.5 min (10 atoms, 16 k-points) on 4 vCPUs (Intel Xeon).", "Our DFT code, r²SCAN+U relaxation, 4 runs (spin-polarised): from 21 s (10 atoms, 288 k-points, 2 steps) to 70 s (20 atoms, 144 k-points, 6 steps) on 16 vCPUs (Intel Xeon), summing to 2.4 min.", "Our DFT code, r²SCAN+U single point with band energies, 2 runs (20 atoms, 144 k-points, spin-polarised): 38 s (bands at 42 k-points) and 81 s (bands at 149 k-points) on 16 vCPUs (Intel Xeon).", "Together these used 2.2 vCPU-hours."]}}